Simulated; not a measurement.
{"formula": "Np2Cl8F", "space_group": "P-1", "property": "relaxed structure and formation energy", "method": {"name": "r²SCAN+rVV10", "program": "dft", "known_error": "On compounds of Pa to Cm in our tests, with or without rVV10, it missed over 50 measured formation enthalpies by 0.07 to 0.08 eV per atom and 147 volumes by 2.2% on average."}, "notes": ["A learned potential took the relaxation's first steps, and DFT finished it. No distortion of lower symmetry was looked for, except any that an order of spins or orbitals brings, so the crystal may be unstable against one.", "The values with spin–orbit coupling rest on a further run, with no atom moved and the spins started along c. All the others leave it out. With Pa to Cm we haven't tested the coupling's effect on the formation energy against measurement, and it can differ much between functionals and between programs.", "The hull is built from a list of measured and predicted phases of these elements, in the same method. Most of those were relaxed by a learned potential and then loosely by DFT, which in a few left the potential's cell as it was.", "In our tests the cohesive energies of Th to Cm missed by up to 1 eV per atom.", "A label such as Cl1 counts that element's sites, in the structure's order.", "The formation energy is relative to α-Np, Cl₂ molecules and F₂ molecules.", "A partly filled 5f shell has several states in r²SCAN, and a calculation can end in one that is up to 0.1 eV per atom above the lowest, with another gap and another ranking of the magnetic orders. An order of the 5f electrons can distort a crystal far more here than it really does: in our tests it strained a cubic one by 3.5%.", "The moments on neptunium are the spins alone, without the orbital moment, which opposes the spin and is usually as large or larger. The real moments on neptunium, and their order, may be quite different, or they may vanish.", "Neptunium has no stable isotope, so this crystal is radioactive.", "r²SCAN+rVV10 can choose the wrong magnetic order, or give one to a crystal that really has none."], "caution": "Some of these results are doubtful; see the notes after them.", "values": {"formation_energy_eV_per_atom": -2.156, "energy_above_hull_meV_per_atom": 61, "cohesive_energy_eV_per_atom": 4.08, "band_gap_eV": 0.05, "gap_is_direct": false, "least_direct_gap_eV": 0.08, "density_g_per_cm3": 4.12, "volume_Å3_per_atom": 28.46, "magnetic_order": "ferromagnetic", "kind_of_order_is_decided_in_this_method": false, "net_moment_μB_per_formula_unit": 5.0, "formation_energy_with_spin_orbit_eV_per_atom": -2.165, "band_gap_with_spin_orbit_eV": 0.0, "dimensions_of_bonding": 2, "is_polar": false, "nearest_neighbours_Å": {"Np–F": 2.27, "Np–Cl": 2.47}, "neighbours": {"Np": "1 F at 2.27 Å and 6 Cl at 2.47 to 2.76 Å", "Cl1": "2 Np at 2.70 and 2.71 Å (106° apart)", "Cl2": "2 Np at 2.67 and 2.76 Å (108° apart)", "Cl3": "1 Np at 2.47 Å", "Cl4": "1 Np at 2.47 Å", "F": "2 Np at 2.27 Å (180° apart)"}, "lowest_mixture_of_other_formulas": [{"formula": "NpCl4", "space_group": "I4_1/a", "share_of_atoms": 0.568, "formation_energy_eV_per_atom": -2.186, "structure_is_by_analogy": true}, {"formula": "NpCl6", "space_group": "P-3m1", "share_of_atoms": 0.318, "formation_energy_eV_per_atom": -1.637, "structure_is_by_analogy": true}, {"formula": "NpF4", "space_group": "C2/c", "share_of_atoms": 0.114, "formation_energy_eV_per_atom": -3.992, "structure_is_from": "the Materials Project"}], "energy_above_that_mixture_meV_per_atom": 61}, "structure": {"cell": {"a": 6.961, "b": 7.008, "c": 7.331, "alpha": 70.67, "beta": 87.89, "gamma": 68.7}, "sites": [["Np", "2i", 0.0102, 0.1829, 0.2009], ["Cl", "2i", 0.0821, 0.1576, 0.5707], ["Cl", "2i", 0.1111, 0.524, 0.1733], ["Cl", "2i", 0.3568, 0.6149, 0.7702], ["Cl", "2i", 0.3849, 0.9672, 0.223], ["F", "1a", 0, 0, 0]], "relaxed_in": "r²SCAN+rVV10", "before_relaxation": {"source": "a calculated one from the Alexandria database", "space_group": "C2/m", "cell": {"a": 12.563, "b": 8.303, "c": 8.352, "beta": 107.08}, "sites": [["Np", "4i", 0.1824, 0, 0.0006], ["Cl", "4i", 0.1245, 0, 0.6917], ["Cl", "4i", 0.2422, 0, 0.3096], ["Cl", "8j", 0.1324, 0.3135, 0.9976], ["F", "2a", 0, 0, 0]]}}, "notes_on_the_results": {"notes": ["The crystal's relaxation began in space group C2/m with 11 atoms in the primitive cell, and didn't keep that symmetry.", "Through its 6 Cl and 1 F, Np shares edges with 2 Np, and a corner with 1 Np.", "The strongest bonds, judged by their lengths, form layers, and the shortest contact between those is Cl–Cl at 3.47 Å.", "The NpCl₄ in the mixture lies 5 meV per atom below a measured form, which is in space group I4_1/amd (COD 4031207).", "Another structure of this formula, one from Alexandria in space group C2/m, lies 6 meV per atom above the crystal.", "The magnetic order is undecided, since the lowest states are too close to rank with confidence.", "The band gap is indirect, from the zone-boundary point k = (0.5, 0.5, 0) to the zone-boundary point k = (0, 0.5, 0). Both edges of the gap belong to the majority spin. The least direct gap within one spin lies at a point near k = (0.34, 0.48, 0.19). r²SCAN puts the filled 5f levels of neptunium too high and the empty ones too low, so the real gap may be much wider than r²SCAN's, as it was by 1.5 to 2 eV in our tests of three dioxides. Here k is in the reciprocal axes of the conventional cell.", "With spin–orbit coupling any gap is at most 0.05 eV."]}, "run_times": {"relaxation_and_ground_state": ["The learned potential PET-OMat, first guess at the structure, which DFT may not use (11 atoms): 12 s on 4 vCPUs (AMD EPYC).", "r²SCAN+rVV10 single point, 2 runs (11 atoms): 3.2 min (75 k-points, light settings) and 3.3 min (24 k-points, spin-polarised) on 4 vCPUs (Intel Xeon).", "r²SCAN+rVV10 single point, 36 runs (spin-polarised): from 14 s (11 atoms, 60 k-points, light settings) to 5.0 min (11 atoms, 336 k-points) on 16 vCPUs, summing to 34 min.", "r²SCAN+rVV10 relaxation, 17 runs (spin-polarised): from 76 s (11 atoms, 120 k-points, 2 steps) to 34 min (22 atoms, 72 k-points, 12 steps) on 16 vCPUs, summing to 2.5 h.", "r²SCAN+rVV10 relaxation, unconverged (22 atoms, 36 k-points, spin-polarised, 30 steps): 21 min on 16 vCPUs (AMD EPYC).", "r²SCAN+rVV10 relaxation, unconverged (22 atoms, 40 k-points, spin-polarised, 30 steps): 36 min on 32 vCPUs (AMD EPYC).", "r²SCAN+rVV10 relaxation, with its SCF unconverged (22 atoms, 40 k-points, spin-polarised): 2.7 min on 16 vCPUs (AMD EPYC).", "r²SCAN+rVV10 single point with band energies, 3 runs (11 atoms, spin-polarised): from 89 s (100 k-points, bands at 23 k-points) to 3.1 min (336 k-points, bands at 396 k-points) on 16 vCPUs (AMD EPYC), summing to 6.7 min.", "r²SCAN+rVV10+SOC single point with band energies, 2 runs (11 atoms, 100 k-points): 6.0 min (bands at 23 k-points) and 13 min (with a search for the band edges over many further k-points) on 16 vCPUs (AMD EPYC).", "Together these used 82 vCPU-hours."]}}